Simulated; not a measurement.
{"formula": "TbNi2Si2", "space_group": "I4/mmm", "property": "electron–phonon coupling and superconductivity", "method": {"name": "Harmonic phonons and their coupling to the electrons by linear response in r²SCAN, without spin–orbit coupling, and then the isotropic Eliashberg equations, with an assumed μ* of 0.13, the conventional value (arXiv:cond-mat/9604124), which we take at the phonons' root mean square energy", "program": "our DFT code", "known_error": "In our tests on 39 superconductors it gave 0.3 to 5.5 times the measured transition temperature, and typically 1.3 times, on 20 its λ was typically 1.5 times the value inferred from experiment, and a few metals that hardly superconduct, or don't, got transitions of up to 12 K, but no crystal in those tests has 4f moments."}, "notes": ["The mesh of phonons stands for a supercell 11 Å wide. The electrons' smearing of 0.4 eV, with which the phonons were calculated, can hide a weak charge-density wave. For the sums over the Fermi surface, the phonons and their coupling were interpolated onto a much denser mesh.", "Spin fluctuations are left out, and if they are strong here they would lower the transition, or remove it. The 4f moments of Tb, which would break the pairs and could remove any transition, are left out.", "In our test, V and two compounds of Ni got three to five times their measured transitions, and other crystals that are rich in V, Cr or Ni may too.", "Our own script gets the gap at 0 K, which is Δ and not 2Δ, from the isotropic transition by Mitrović's fit, the coherence length from that gap, and the penetration depth from λ and the plasma energy, as means over directions for a crystal without defects.", "The remaining notes are on the crystal's structure and ground state.", "Tb is calculated as trivalent, with its 4f electrons held in the core, so their moment and levels are left out. Its PAW file is pslibrary's, regenerated with an added f projector that was set by agreement with VASP."], "caution": "Some of these results are doubtful; see the notes after them.", "structure": {"cell": {"a": 3.953, "c": 9.487}, "sites": [["Tb", "2a", 0, 0, 0], ["Ni", "4d", 0, 0.5, 0.25], ["Si", "4e", 0, 0, 0.3718]], "relaxed_in": "r²SCAN", "starting_structure": "a measured one from the Crystallography Open Database"}, "values": {"electron_phonon_coupling_lambda": 0.41, "lambda_by_the_element_that_moves": {"Tb": 0.1, "Ni": 0.2, "Si": 0.12}, "three_lowest_branches_share_of_lambda_percent": 26, "most_strongly_coupled_share_of_the_zone_that_gives_half_of_lambda_percent": 41, "superconducting_temperature_without_4f_moments_K": 0.44, "superconducting_temperature_at_other_mu_star_without_4f_moments_K": {"0.10": 0.99, "0.16": 0.15}, "superconducting_temperature_anisotropic_without_4f_moments_K": 0.6, "superconducting_temperature_by_mcmillans_formula_without_4f_moments_K": 0.51, "superconducting_temperature_by_allen_and_dynes_formula_without_4f_moments_K": 0.52, "superconducting_gap_without_4f_moments_meV": 0.067, "london_penetration_depth_without_4f_moments_nm": 46, "coherence_length_without_4f_moments_nm": 1000, "sommerfeld_coefficient_with_phonon_enhancement_mJ_per_K2_per_mol_of_formula_units": 11, "states_of_both_spins_at_fermi_level_per_eV_per_atom": 0.68, "plasma_energy_eV": 5.1, "root_mean_square_fermi_speed_1e6_m_per_s": 0.47, "coupling_weighted_logarithmic_mean_phonon_energy_meV": 20, "coupling_weighted_root_mean_square_phonon_energy_meV": 26, "lambda_times_mean_square_phonon_energy_meV2": 280, "phonon_energy_below_which_half_of_lambda_lies_meV": 18, "highest_phonon_energy_meV": 48}, "ground_state": {"method": "r²SCAN", "program": "our DFT code", "energy_above_hull_meV_per_atom": 0, "magnetic_order_without_4f_moments": "none"}, "notes_on_the_results": {"notes": ["The density of states is averaged over much less than 0.1 eV, and a mean over that range differs from it.", "The anisotropic transition temperature is from equations that let the gap vary over the Fermi surface, and follow the density of states away from the Fermi level. At a quarter of that temperature, the middle 90% of the states at the Fermi level have gaps of 0.063 to 0.113 meV, a spread of 58% of their mean. With a transition under 1 K, that spread is unsure, and isn't among the values.", "With an eighth of the points on the mesh for the Fermi surface, λ comes out 1% higher, and the transition within 0.1 K. The full mesh's density of states is within 3% of the converged one. The phonons' own mesh wasn't refined. At q = (0.5, 0, 0.5) in the reciprocal axes of the cell that is given, where a distortion would double the primitive cell, the phonons are merely interpolated, so an instability there could be missed."]}, "run_times": {"this_property": ["Our DFT code, r²SCAN single point, 2 runs (5 atoms): 9 s (128 k-points) and 10 s (1,200 k-points) on 4 vCPUs (Intel Xeon).", "Our DFT code, r²SCAN relaxation (5 atoms, 512 k-points, 5 steps): 13 s on 4 vCPUs (Intel Xeon).", "Our DFT code, r²SCAN DFPT electron–phonon coupling with its ground state, Boltzmann resistivity and Eliashberg equations (5 atoms, 432 k-points, 16-point q-mesh, 8,192-point fine k- and q-mesh): 1.8 h on 16 vCPUs (Intel Xeon).", "Together these used 29 vCPU-hours."]}}